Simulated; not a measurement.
{"material": "amorphous SiSnO₄ on GaN", "family": "amorphous insulators on GaN and silicon carbide", "design": {"channel": "GaN", "host": "Sn", "guest": "Si", "share": 0.5, "nitrogen": 0}, "what": "one cell of amorphous SiSnO₄", "formula": "Sn19O76Si19", "method": "Quenched from the melt with the learned potential PET-MAD, which also gave the vibrations, and relaxed with its cell in r²SCAN (our DFT code). The gap with vibrations is from one snapshot, so its difference from the gap at rest is noisy. A gap is at Γ. It passes over one filled level for every 20 anions, and up to as many empty ones that are spread over fewer than ten atoms. The optical permittivity is from r²SCAN in VASP.", "check_against_measurements": {"summary": "Barriers for holes were compared with 18 photoemission values from three groups, mostly of simple oxides on GaN. A change of insulator within one group's values was 0.63 eV off, against 1.03 eV for predicting no change, but among the metal oxides alone it was hardly better than predicting no change. Barriers for electrons failed the same check (1.6 eV off, no better than no change), and oxynitrides, the interface's own dipole and the other properties are unchecked.", "properties": {"barrier for holes": {"bar": "missed, with an error in a change of 0.63 eV, where 0.5 was allowed and predicting no change gives 1.03", "least_change_taken_as_resolved": "0.65 eV"}}, "failed": {"barrier for electrons": "an error in a change of 1.63 eV, against a bar of 0.50 and 1.60 for predicting no change"}}, "caveats": ["The hybrid's gaps of these glasses can miss those of real films by about 2 eV either way. Silica's is 9.9 eV against a measured 8.9 (Afanas'ev and Stesmans, 2000), and MgO's barriers on GaN are 2.3 eV for holes and 0.1 for electrons, against a measured 1.2 and 2.8 (Supardan and colleagues, 2019)."], "caution": "Some of these results are doubtful; see the notes after them.", "quench_ps": 14.7, "partly_crystallised": false, "density_g_cm3": 3.795, "optical_permittivity_zz": 2.739, "gap_ev": {"r2scan": 2.57, "hse06": 3.688, "dielectric_dependent_pbe0": 5.614, "dielectric_dependent_pbe0_with_vibrations": 5.516}, "cations": {"Si": {"anions_around": 4.0, "median_bond_angstrom": 1.624}, "Sn": {"anions_around": 5.316, "median_bond_angstrom": 2.045}}, "largest_force_left_ev_angstrom": 0.046, "structure_from_learned_potential": {"lattice_angstrom": [[12.305, 0.0, 0.0], [0.0, 12.305, 0.0], [0.0, 0.0, 12.305]], "sites_fractional": [["Sn", 0.7716, 0.5401, 0.3633], ["Si", 0.6626, 0.6803, 0.0329], ["Si", 0.7933, 0.2409, 0.9651], ["Si", 0.8246, 0.3888, 0.5584], ["Sn", 0.5451, 0.1292, 0.8735], ["O", 0.5388, 0.1828, 0.1998], ["O", 0.0648, 0.3061, 0.802], ["O", 0.4491, 0.9996, 0.8117], ["Sn", 0.0579, 0.5386, 0.0241], ["O", 0.4292, 0.8156, 0.9971], ["O", 0.6613, 0.8495, 0.366], ["O", 0.2694, 0.4941, 0.5067], ["Si", 0.8345, 0.3877, 0.1659], ["O", 0.7046, 0.6346, 0.7444], ["O", 0.3803, 0.4246, 0.1291], ["O", 0.0325, 0.0092, 0.0881], ["O", 0.4658, 0.7478, 0.3293], ["O", 0.2334, 0.9845, 0.7503], ["O", 0.156, 0.6029, 0.6541], ["Si", 0.7056, 0.5385, 0.8356], ["O", 0.2913, 0.6924, 0.443], ["Sn", 0.4449, 0.768, 0.1665], ["Si", 0.7468, 0.8761, 0.4638], ["Si", 0.5661, 0.9354, 0.3329], ["O", 0.994, 0.6692, 0.0981], ["O", 0.9864, 0.0193, 0.8762], ["O", 0.6614, 0.7929, 0.9631], ["O", 0.3863, 0.0525, 0.6126], ["O", 0.8682, 0.1396, 0.0044], ["Si", 0.2968, 0.523, 0.1624], ["O", 0.1365, 0.0141, 0.2803], ["Sn", 0.9441, 0.4146, 0.8042], ["Sn", 0.7491, 0.9967, 0.6775], ["O", 0.4963, 0.7495, 0.7697], ["O", 0.2789, 0.1264, 0.3998], ["O", 0.7408, 0.4439, 0.2396], ["O", 0.5287, 0.7274, 0.5274], ["Sn", 0.6314, 0.7407, 0.6582], ["O", 0.7128, 0.2404, 0.3269], ["Sn", 0.275, 0.7596, 0.9985], ["O", 0.5725, 0.6819, 0.1283], ["Sn", 0.1122, 0.9343, 0.835], ["O", 0.3451, 0.639, 0.1086], ["Sn", 0.3756, 0.3352, 0.9995], ["Sn", 0.6886, 0.285, 0.754], ["O", 0.2855, 0.741, 0.8192], ["O", 0.2257, 0.3303, 0.9529], ["O", 0.5087, 0.9224, 0.207], ["O", 0.1886, 0.8988, 0.975], ["Sn", 0.1849, 0.9725, 0.135], ["Sn", 0.9416, 0.0247, 0.4839], ["O", 0.6358, 0.0445, 0.3181], ["O", 0.5315, 0.2345, 0.7497], ["O", 0.6657, 0.2243, 0.9354], ["O", 0.3514, 0.8257, 0.6329], ["O", 0.7502, 0.7835, 0.5584], ["Si", 0.8426, 0.2494, 0.3504], ["O", 0.3678, 0.6089, 0.6675], ["O", 0.4476, 0.1892, 0.9953], ["O", 0.5248, 0.2009, 0.4166], ["O", 0.1776, 0.4965, 0.1197], ["O", 0.7429, 0.2956, 0.605], ["O", 0.4573, 0.5547, 0.4214], ["O", 0.9153, 0.4187, 0.6467], ["O", 0.7653, 0.5011, 0.5161], ["O", 0.2919, 0.534, 0.2927], ["O", 0.8349, 0.2851, 0.8437], ["O", 0.8916, 0.1356, 0.385], ["Si", 0.5328, 0.6608, 0.4094], ["Sn", 0.3961, 0.1641, 0.4987], ["Si", 0.602, 0.1714, 0.3163], ["O", 0.9016, 0.0225, 0.6407], ["O", 0.2635, 0.4276, 0.7146], ["O", 0.8291, 0.5089, 0.8668], ["O", 0.6915, 0.1099, 0.7701], ["O", 0.2425, 0.9122, 0.4313], ["O", 0.3268, 0.1727, 0.7868], ["Si", 0.3725, 0.73, 0.7176], ["Sn", 0.1265, 0.6652, 0.7954], ["Si", 0.3248, 0.5694, 0.4145], ["Sn", 0.3675, 0.8298, 0.4735], ["O", 0.9098, 0.4928, 0.1307], ["O", 0.779, 0.6675, 0.0942], ["O", 0.8767, 0.6346, 0.2878], ["O", 0.6543, 0.883, 0.7485], ["O", 0.8972, 0.2974, 0.2386], ["O", 0.0174, 0.3837, 0.9846], ["O", 0.2814, 0.8317, 0.1526], ["O", 0.0507, 0.8026, 0.7762], ["O", 0.4715, 0.9467, 0.4234], ["O", 0.702, 0.9864, 0.5259], ["Si", 0.1036, 0.2974, 0.9275], ["Si", 0.2637, 0.5288, 0.6337], ["Si", 0.9899, 0.086, 0.9915], ["Sn", 0.4695, 0.0675, 0.1136], ["O", 0.8702, 0.8962, 0.4226], ["O", 0.39, 0.2995, 0.5775], ["O", 0.6458, 0.5803, 0.9474], ["O", 0.0826, 0.1789, 0.9798], ["O", 0.7903, 0.3335, 0.0566], ["O", 0.0951, 0.0525, 0.4875], ["O", 0.6482, 0.6346, 0.3637], ["Si", 0.8852, 0.6253, 0.1566], ["Si", 0.1914, 0.0267, 0.399], ["O", 0.0356, 0.5451, 0.8535], ["O", 0.1648, 0.6533, 0.9568], ["Si", 0.3441, 0.0522, 0.7364], ["O", 0.8702, 0.3422, 0.4415], ["Sn", 0.3798, 0.3185, 0.7347], ["Sn", 0.5434, 0.8673, 0.8868], ["O", 0.3124, 0.0673, 0.1184], ["O", 0.4334, 0.3938, 0.8671], ["O", 0.5643, 0.0075, 0.9858], ["O", 0.6454, 0.4351, 0.7822]]}, "structure_after_r2scan": {"lattice_angstrom": [[11.561, 0.296, -0.454], [0.296, 12.731, -0.132], [-0.454, -0.132, 11.931]], "sites_fractional": [["Sn", 0.7856, 0.5385, 0.3744], ["Si", 0.6787, 0.6827, 0.0392], ["Si", 0.7701, 0.2561, 0.9593], ["Si", 0.8372, 0.3692, 0.5617], ["Sn", 0.5151, 0.1408, 0.8587], ["O", 0.5, 0.1824, 0.2306], ["O", 0.134, 0.2991, 0.8179], ["O", 0.4472, 0.9877, 0.8037], ["Sn", 0.0823, 0.5379, 0.0006], ["O", 0.433, 0.8291, 0.9927], ["O", 0.6849, 0.8639, 0.3775], ["O", 0.2768, 0.5071, 0.4869], ["Si", 0.8275, 0.3776, 0.1778], ["O", 0.7146, 0.6299, 0.7418], ["O", 0.4352, 0.4418, 0.1353], ["O", 0.0049, 0.0047, 0.0714], ["O", 0.47, 0.7576, 0.3275], ["O", 0.2033, 0.99, 0.7399], ["O", 0.1468, 0.6269, 0.623], ["Si", 0.7032, 0.5414, 0.8359], ["O", 0.2879, 0.7005, 0.4283], ["Sn", 0.4536, 0.784, 0.1618], ["Si", 0.7807, 0.87, 0.4843], ["Si", 0.5742, 0.9451, 0.3519], ["O", 0.0307, 0.6248, 0.1243], ["O", 0.9181, 0.0066, 0.8653], ["O", 0.6817, 0.7944, 0.9755], ["O", 0.3625, 0.0473, 0.6078], ["O", 0.8272, 0.1449, 0.0052], ["Si", 0.3354, 0.5375, 0.1422], ["O", 0.1286, 0.0446, 0.2541], ["Sn", 0.9458, 0.404, 0.8149], ["Sn", 0.7869, 0.003, 0.7205], ["O", 0.5051, 0.7641, 0.7688], ["O", 0.2973, 0.1216, 0.3824], ["O", 0.7361, 0.4398, 0.255], ["O", 0.5337, 0.7348, 0.5332], ["Sn", 0.6495, 0.7534, 0.6691], ["O", 0.6965, 0.2454, 0.3437], ["Sn", 0.2689, 0.7746, 0.9785], ["O", 0.5928, 0.6956, 0.1391], ["Sn", 0.0663, 0.9387, 0.7986], ["O", 0.3612, 0.6529, 0.0924], ["Sn", 0.3727, 0.3337, 0.0302], ["Sn", 0.6565, 0.2925, 0.7387], ["O", 0.2804, 0.7411, 0.8082], ["O", 0.2236, 0.2666, 0.0393], ["O", 0.5156, 0.9329, 0.2164], ["O", 0.1606, 0.9041, 0.9478], ["Sn", 0.1739, 0.9758, 0.1155], ["Sn", 0.9596, 0.0183, 0.4951], ["O", 0.6282, 0.0583, 0.3558], ["O", 0.4965, 0.2387, 0.7174], ["O", 0.6359, 0.2528, 0.9089], ["O", 0.3342, 0.8315, 0.6256], ["O", 0.7747, 0.7761, 0.5717], ["Si", 0.837, 0.2317, 0.3567], ["O", 0.3747, 0.6211, 0.6564], ["O", 0.46, 0.1961, 0.0109], ["O", 0.5158, 0.2201, 0.4568], ["O", 0.237, 0.4853, 0.0547], ["O", 0.7399, 0.2956, 0.6035], ["O", 0.4708, 0.5673, 0.4083], ["O", 0.9438, 0.3829, 0.6554], ["O", 0.7866, 0.4861, 0.5243], ["O", 0.2907, 0.5496, 0.2667], ["O", 0.8313, 0.2876, 0.8445], ["O", 0.8779, 0.1142, 0.3891], ["Si", 0.544, 0.6719, 0.4116], ["Sn", 0.3779, 0.1732, 0.5204], ["Si", 0.5817, 0.1796, 0.3482], ["O", 0.956, 0.0113, 0.6657], ["O", 0.2535, 0.4605, 0.7052], ["O", 0.8354, 0.5057, 0.8803], ["O", 0.6806, 0.1175, 0.7616], ["O", 0.2444, 0.9146, 0.3804], ["O", 0.3302, 0.1532, 0.8035], ["Si", 0.3741, 0.7385, 0.7098], ["Sn", 0.1105, 0.6688, 0.7731], ["Si", 0.328, 0.5824, 0.3965], ["Sn", 0.3645, 0.8343, 0.4653], ["O", 0.922, 0.4629, 0.1543], ["O", 0.805, 0.6472, 0.0997], ["O", 0.9067, 0.612, 0.3078], ["O", 0.6814, 0.8884, 0.7653], ["O", 0.8827, 0.2723, 0.2397], ["O", 0.0281, 0.3788, 0.9743], ["O", 0.2715, 0.8354, 0.1398], ["O", 0.0159, 0.7992, 0.7539], ["O", 0.4816, 0.9411, 0.4442], ["O", 0.7563, 0.9824, 0.5547], ["Si", 0.116, 0.2723, 0.9483], ["Si", 0.2633, 0.5483, 0.6153], ["Si", 0.9475, 0.0825, 0.9798], ["Sn", 0.4712, 0.0709, 0.1159], ["O", 0.9107, 0.8794, 0.4441], ["O", 0.2724, 0.2729, 0.588], ["O", 0.6421, 0.5925, 0.9449], ["O", 0.0416, 0.1672, 0.9491], ["O", 0.7689, 0.3429, 0.0572], ["O", 0.1152, 0.0586, 0.4797], ["O", 0.6725, 0.6516, 0.3806], ["Si", 0.9119, 0.5914, 0.1737], ["Si", 0.1984, 0.036, 0.376], ["O", 0.0499, 0.5329, 0.8313], ["O", 0.1431, 0.676, 0.9438], ["Si", 0.3266, 0.0388, 0.7339], ["O", 0.8886, 0.3141, 0.4515], ["Sn", 0.2926, 0.3124, 0.7465], ["Sn", 0.5577, 0.8798, 0.8939], ["O", 0.3102, 0.0471, 0.077], ["O", 0.3851, 0.3688, 0.8768], ["O", 0.5717, 0.0215, 0.9838], ["O", 0.6369, 0.4437, 0.7767]]}, "notes_on_the_results": {"known_limit": "Against 12 measured cases on GaN and SiC, ten of this method's conduction edges were within about 0.8 eV, as often high as low. MgO's was about 3 eV too low, and that of an oxide of Al and Ti 1.5 eV too high. So a change in the barrier for electrons between insulators was no better than predicting none. "}, "run_times": ["r²SCAN and HSE06 on the channel's crystal in our DFT code (4 atoms): 11 s on 16 vCPUs (Intel Xeon).", "melt, quench and vibrations of the glass with PET-MAD, 6 runs (114 atoms): 2,376 to 2,597 s each on 4 vCPUs (AMD EPYC).", "r²SCAN relaxation of the glass in our DFT code, 6 runs (114 atoms): 171 to 1,532 s each on 16 vCPUs (AMD EPYC, Intel Xeon).", "levels of the glass in our DFT code, once with HSE06 and twice with dielectric-dependent PBE0, 6 runs (114 atoms): 334 to 746 s each on 16 vCPUs (AMD EPYC, Intel Xeon).", "melt and quench of the insulator on the channel with PET-MAD, 10 runs (297 atoms): 1,121 to 2,163 s each on 16 vCPUs (AMD EPYC, Intel Xeon).", "r²SCAN relaxation of the stack in our DFT code, 10 runs (387 atoms): 401 to 1,126 s each on 16 vCPUs (AMD EPYC, Intel Xeon)."]}